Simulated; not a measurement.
{"formula": "YRhIr", "space_group": "Imma", "property": "optical response and colour of a metal", "method": {"name": "r²SCAN", "program": "dft", "known_error": "In our tests on 21 metals, its reflectance near 633 nm missed the measured one by 4 percentage points in the median, but by 19 to 28 in copper, TiN and AuAl₂, and in an earlier test by 38 in VN."}, "notes": ["The spectrum is that of independent particles, without local fields or spin–orbit coupling. The free electrons' damping isn't calculated, but taken as 0.1 eV. The transitions between bands are smeared by 0.1 eV, and their lifetimes, which would smooth peaks and dips, are left out.", "A reflectance is a flat surface's at normal incidence, and the colour is that of its mirror reflection in daylight. They and ε are means over polarisations. The film is free-standing and has that mean ε, and the sunlight is AM1.5G. The sphere is far smaller than the wavelength, and a value for a range is a mean over photon energy.", "The lowest plasmon is taken as the first energy at which ε₁ rises through zero with an ε₂ under 2, or under 5 if that zero is sharp. The strongest peak of energy loss can lie far higher. Over 8 eV ε₁ often grazes zero, so the plasmon can be many eV wide, and another zero could have counted. Its energy hasn't been tested against measurement."], "values": {"unscreened_plasma_energy_of_free_electrons_eV": 3.08, "polarisation_of_plasmon_and_onset": "none, as they are those of the mean ε", "lowest_plasmon_eV": 10.22, "interband_onset_eV": null, "reflectance_percent": {"450 nm": 64, "550 nm": 64, "633 nm": 69, "650 nm": 69}, "permittivity_at_633_nm": {"ε1": -13, "ε2": 34}, "interband_ε2": {"0.5 eV": 84, "0.75 eV": 71, "1 eV": 58, "1.25 eV": 53, "1.5 eV": 46, "2 eV": 32, "3 eV": 15, "5 eV": 7.0}, "plasmonic_quality_−ε1/ε2_at_633_nm": 0.39, "colour_CIELAB": {"L*": 85, "a*": 3, "b*": 1, "C*": 3}, "sunlight_absorbed_by_an_opaque_piece_percent": 33, "daylight_through_a_10_nm_film_percent": 16, "width_of_hyperbolic_range_eV": 0.0, "absorption_of_a_small_sphere_in_water_um2_per_um3": {"400 to 700 nm": 12, "700 to 1350 nm": 2.9}, "mean_interband_ε2_from_800_to_2500_nm": 61}, "structure": {"cell": {"a": 5.313, "b": 5.303, "c": 7.538}, "sites": [["Y", "4e", 0, 0.25, 0.6239], ["Rh", "4a", 0, 0, 0], ["Ir", "4c", 0.25, 0.25, 0.25]], "relaxed_in": "r²SCAN", "starting_structure": "a calculated one from the Alexandria database"}, "ground_state": {"method": "r²SCAN", "program": "dft", "energy_above_hull_meV_per_atom": 0, "magnetic_order": "none"}, "notes_on_the_results": {"notes": ["The free electrons' plasma energy is 3.08 eV (3.1 along a, 3.0 along b and 3.0 along c). The mean ε₁ first rises through zero at 0.40 eV, but with an ε₂ of 105 that is too damped to count as a plasmon. The lowest zero that is sharp, or has little loss, is the plasmon at 10.22 eV.", "The mean ε₂ of the transitions between bands is already over 1 at 0.3 eV, the lowest energy that is looked at, so no onset is given. A clear window, in which it stays under 1 just above the plasmon, is looked for only where the plasmon lies under 5 eV.", "At 633 nm, depending on the polarisation, it reflects 68% along a, 70% along b and 69% along c, a contrast of 2 points.", "The absorption of a small sphere of it in water has no strong, clear peak between 0.5 and 5 eV, but rises to 71 μm² per μm³ by 5 eV. The sphere's plasmon needs ε₁ near −3.5 and a small ε₂.", "From 0.95 eV to 1.52 eV, ε₁ is negative for one polarisation and positive for another, and that is the widest of several such stretches. But to count as hyperbolic it has to be larger in size than ε₂ in both, and no such range is 0.05 eV wide. Within that stretch it comes nearest at 1.29 eV, where ε is −3.4 + 51i along a, 3.6 + 53i along b and −1.7 + 50i along c."]}, "run_times": {"this_property": ["r²SCAN single point with independent-particle optics (6 atoms, 8×8×8 k-mesh, 108 bands, k·p interpolation between the k-points): 83 s on 4 vCPUs (AMD EPYC)."]}}